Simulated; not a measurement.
{"formula": "Ca3Ga2Sn4", "space_group": "C2/m", "property": "plasma frequency and Fermi velocity", "method": {"name": "r²SCAN", "program": "The DFT code and BoltzTraP2 26.3.1", "known_error": "In our tests on 28 metals, its plasma frequencies missed the measured ones by 13% in the median and were mostly too high, most of all in the magnets Fe and FeSn, at 1.7 and 2.6 times the measured."}, "notes": ["BoltzTraP2 interpolated the bands from 1690 irreducible k-points. The sums over the Fermi surface are at 300 K, without spin–orbit coupling. The plasma frequency is Drude's, unscreened. All electrons are taken to have one mean free path λ, which isn't calculated. Correlations that make electrons heavier are left out."], "structure": {"cell": {"a": 12.475, "b": 4.421, "c": 9.332, "beta": 109.08}, "sites": [["Ca", "2a", 0, 0, 0], ["Ca", "4i", 0.3767, 0, 0.3144], ["Ga", "4i", 0.2921, 0, 0.6474], ["Sn", "4i", 0.0895, 0, 0.384], ["Sn", "4i", 0.3018, 0, 0.9476]], "relaxed_in": "r²SCAN", "starting_structure": "a calculated one from the Alexandria database"}, "values": {"plasma_frequency_eV": 2.25, "rms_fermi_velocity_1e5_m_per_s": 4.81, "resistivity_times_mean_free_path_1e-16_ohm_m2": 51.9, "lowest_plasma_frequency_eV": 1.28, "highest_plasma_frequency_eV": 3.02, "resistivity_times_mean_free_path_along_best_axis_1e-16_ohm_m2": 32.6, "resistivity_times_mean_free_path_along_worst_axis_1e-16_ohm_m2": 124}, "ground_state": {"method": "r²SCAN", "program": "dft", "energy_above_hull_meV_per_atom": 76, "magnetic_order": "none"}, "notes_on_the_results": {"notes": ["The plasma frequency is 3.02 eV at 20° from c, 2.10 along b and 1.28 at 4° from [101], with a root mean square of 2.25. On their own k-mesh, these sums have 0.23 states per eV and atom at the Fermi level.", "The resistivity times λ is 32.6 × 10⁻¹⁶ Ω m² at 17° from [10−1], 52.4 along b and 124 along [101], with a harmonic mean of 51.9."]}, "run_times": {"this_property": ["r²SCAN single point with band energies, 7 runs (9 atoms, 225 k-points): from 12 s (bands at 104 k-points) to 55 s (bands at 1,690 k-points) on 16 vCPUs (AMD EPYC), summing to 3.2 min.", "BoltzTraP2, band interpolation and Boltzmann transport, 4 runs (9 atoms): from 4 s (4 bands, 104 irreducible k-points) to 20 s (5 bands, 1,690 irreducible k-points) on 4 vCPUs (AMD EPYC), summing to 34 s.", "Together these used 54 vCPU-minutes."]}}